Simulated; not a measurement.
{"step": "Hf(CH3)(Cp)* → Hf(CH3)* + (Cp)*", "abbreviations": {"Cp": "cyclopentadienyl, C5H5"}, "face": "HfN(100)", "about": "Part of a network of reactions for the thermal atomic layer deposition of HfN on itself. The slab was cut from the crystal at rev-vdW-DF2's lattice (a = 4.529 Å), and is 6.9 Å thick, with its lowest 50% of atoms held and Hf and N outermost. In rev-vdW-DF2 it had the lowest surface energy of 6 endings with the film's own formula, of 6 low-index faces that aren't polar, each in its smallest cell. In rev-vdW-DF2's tests of this slab with Cl, CO and an adatom, a finer k-mesh than the energies' moved an energy of adsorption by up to 0.02 eV (1.1%), a wider cell (where the site was the same) by 0.01 eV (0.6%), and more held layers by 0.07 eV (3.0%), where the percentages are of those energies' mean size. Its low work function can bring the program's warning of density in the vacuum, but 7.5 Å more vacuum moved the energies of NH₃, NH₂ and Br by at most 0.001 eV (0.1% of their binding). Vibrations are taken on a rigid slab, so by the reduced mass the stretch of a bond to one of its N, other than H's, can be a quarter or more too low.", "method": "Plane-wave PAW DFT in our DFT code. rev-vdW-DF2 made the structures and vibrations, from starts that learned potentials proposed, and r²SCAN+rVV10, optB88-vdW and RPBE are single points on those structures. optB88-vdW is close kin to rev-vdW-DF2, so their agreement shows little, and RPBE has no dispersion, so it binds large fragments too weakly. A star marks what is adsorbed. Each fragment is alone in its cell on a clean face, where a film that grows is crowded and rough. Energies are electronic, with no zero-point energy unless they say so. The slab is Hf40N40, with its lowest 40 atoms held, in a cell of 1.03 nm² by 25 Å, with a dipole correction. Its k-mesh is 2×2 shifted for structures and 3×3 for energies, which are extrapolated from a Gaussian smearing of 0.2 eV. Each energy had a search for lower electronic states. rev-vdW-DF2's also tested for a magnet, and the other methods have spin only where it found one. Wavenumbers are with the slab held still, so by the reduced mass the stretch of a bond to one of its atoms is too low, by up to about half where that atom is much the lighter. Reactants and products are each at their lowest found, and apart, from runs that aren't among those timed here. Atoms count as bonded within 1.22 times the sum of their covalent radii plus 0.1 Å, and hollows of different stacking aren't told apart.", "search": "The learned potential PET-MAD began 32 scans, and refined the lowest, which it also tried at 24 other places. Another learned potential climbed from 32 copies of the lowest tops. DFT tried 3 of the lowest paths, and a lower one may exist. Moves between sites and conformers are taken to be faster than the step. One calculator jumped between all these structures, which is the likely cause of any warning on its trajectory's energy.", "known_errors": ["Against 15 barriers of small molecules on Ru, Rh, Ir and NiAl, derived from measurements (three are those of functionals that match molecular beams, one of them RPBE), the mean absolute error was 0.41 eV (46% of the mean size) in rev-vdW-DF2, 0.50 (55%) in r²SCAN+rVV10, 0.35 (39%) in optB88-vdW and 0.16 (18%) in RPBE. On average rev-vdW-DF2 put the 7 from the gas 0.56 eV (77%) too low, the 5 splittings on the surface 0.29 eV (31%) too low and the 3 recombinations 0.28 eV (22%) too high. In rev-vdW-DF2, 29 differences between them of over 0.2 eV (0.87 on average) were 58% off, and 86% had the right sign. So rev-vdW-DF2 missed our pass mark (0.2 eV and 25%, with differences under 50% off and 85% right in sign). RPBE met it. Trends between faces are barely tested. No measured case had a halogen, a precursor or a large ligand, or was on Mo or a silicide.", "In all 26 whole reactions that were checked against tabulated enthalpies (of metal halides, carbonyls and RuO₄), all four methods put the way from the gaseous precursor to the film too far uphill, by a mean 1.6 to 1.9 eV a molecule (47% to 57% of the mean size). Their spread doesn't show this error, and how it's shared among the steps is unknown.", "A random 162 steps were searched again on PET-MAD alone, about three times as hard and from another seed. In rev-vdW-DF2 its top was over 0.1 eV lower (about 14% of a typical barrier) in 24, and that much higher in 11. Only 10 of the lower ones were converged saddles that lead to the products, and those were at most 0.5 eV lower.", "As a test of the program alone, VASP made r²SCAN+rVV10 single points on the same structures for 1099 steps of smaller fragments without spin. Its barriers differed from our DFT code's by a mean 0.004 eV (0.6% of their mean size), and by at most 0.03."], "outcome": "The top is a saddle that was converged on DFT's forces, with a negative curvature along its mode. DFT relaxations from its two sides gave the structures before and after it. Those could stop at 0.05 eV/Å, so either may be a shelf and no true minimum. It's the highest point of a path of several stages, not all of which DFT followed.", "top_above_the_reactants_eV": {"rev-vdW-DF2": 1.56, "r²SCAN+rVV10": 1.59, "optB88-vdW": 1.47, "RPBE": 1.9, "range": "0.43 eV, 26% of their mean size (0.12 eV without RPBE)"}, "reaction_energy_eV": {"rev-vdW-DF2": 1.24, "r²SCAN+rVV10": 1.18, "optB88-vdW": 1.14, "RPBE": 1.43, "range": "0.29 eV, 23% of their mean size (0.10 eV without RPBE)", "signs": "agree"}, "rates": {"about": "By transition-state theory, at kT/h over the highest in free energy of the top and the two sides, with no tunnelling, diffusion or count of equivalent paths. Where two fragments meet, a constant is per site, and is to be multiplied by both coverages. The adsorbate's atoms vibrate harmonically on a rigid slab, with imaginary modes and those under 50 cm⁻¹ raised to that, which understates the entropy of what is loosely bound.", "°C": [200, 300, 400], "forward": {"rev-vdW-DF2_zero_point_change_to_the_top_eV": -0.07, "rev-vdW-DF2_prefactor_over_the_top_at_300_°C_per_s": "2.4e+12", "log10_rate_constant_per_s": {"rev-vdW-DF2": [-3.5, -0.7, 1.2], "r²SCAN+rVV10": [-3.9, -1.0, 1.0], "optB88-vdW": [-2.6, 0.1, 1.9], "RPBE": [-7.2, -3.7, -1.3], "range": [4.6, 3.8, 3.2], "range_without_RPBE": [1.3, 1.1, 0.9]}}, "backward": {"rev-vdW-DF2_zero_point_change_to_the_top_eV": -0.03, "rev-vdW-DF2_prefactor_over_the_top_at_300_°C_per_s": "7.0e+11", "log10_rate_constant_per_s": {"rev-vdW-DF2": [8.8, 9.3, 9.7], "r²SCAN+rVV10": [7.8, 8.5, 9.0], "optB88-vdW": [8.7, 9.2, 9.6], "RPBE": [7.1, 7.9, 8.5], "range": [1.7, 1.4, 1.2], "range_without_RPBE": [1.0, 0.8, 0.7]}}}, "in_rev-vdW-DF2": {"apart": {"Hf(CH3)(Cp)*": "Hf to 4 Hf and 1 N; C to 1 Hf (×2)", "Hf(CH3)*": "Hf to 4 Hf and 1 N; C to 1 Hf", "(Cp)*": "C to 1 Hf (×2)"}, "along_the_path": {"before": {"eV_against_the_top_on_the_structures_mesh": -0.02, "parting_Hf1–C14_Å": 2.63, "bonded": "Hf to 4 Hf and 1 N; C to 1 Hf (×3); H to 1 Hf"}, "top": {"eV_against_the_top_on_the_structures_mesh": 0.0, "parting_Hf1–C14_Å": 2.92, "bonded": "Hf to 4 Hf and 1 N; C to 1 Hf (×3)"}, "after": {"eV_against_the_top_on_the_structures_mesh": -0.3, "parting_Hf1–C14_Å": 4.01, "bonded": "Hf to 4 Hf and 1 N; C to 1 Hf (×3)"}}, "at_the_top": {"bonds_to_the_slab_Å": {"Hf1–N(s)": [2.08], "Hf1–Hf(s)": [3.05, 3.05, 3.08, 3.09], "C2–Hf(s)": [2.52], "C6–Hf(s)": [2.82], "C14–Hf(s)": [2.51]}, "own_bonds_Å": {"Hf1–C2": 2.27, "C6–C8": 1.41, "C8–C10": 1.42, "C10–C12": 1.41, "C6–C14": 1.47, "C12–C14": 1.46}, "bader_charge_e": -0.65, "bader_charges_e": {"Hf1": 0.85, "C2": -0.61, "C6": -0.18, "C8": -0.13, "C10": -0.12, "C12": -0.17, "C14": -0.29}, "work_function_eV": {"clean": 2.87, "with_it": 3.16}, "d_band_centre_of_the_bonded_atoms_when_clean_eV": 1.44, "largest_move_of_a_slab_atom_Å": 0.2, "wavenumbers_cm-1": "52i 71 78 79 105 134 148 170 182 219 265 276 361 464 512 577 582 687 699 743 770 800 846 866 930 983 1030 1043 1059 1169 1187 1255 1346 1351 1364 1375 1400 2640 2789 2839 2915 3062 3070 3077 3092", "structure_Å": "Hf1 0.00 0.00 2.01; C2 -1.96 1.04 2.50; H3 -2.22 0.16 3.15; H4 -2.96 1.38 2.14; H5 -1.61 1.86 3.15; C6 0.61 3.93 2.47; H7 -0.46 4.09 2.66; C8 1.61 4.92 2.55; H9 1.43 5.99 2.67; C10 2.88 4.27 2.57; H11 3.84 4.77 2.71; C12 2.68 2.88 2.50; H13 3.43 2.11 2.71; C14 1.24 2.61 2.46; H15 0.86 1.86 3.20; Hf(s) -2.05 1.01 -0.01; Hf(s) 1.05 2.06 0.02; Hf(s) 2.05 -1.05 -0.04; Hf(s) -1.03 -2.10 0.00; N(s) 0.00 0.00 -0.07; Hf(s) 0.03 5.02 -0.07"}}, "run_times": ["a search for a fragment's poses with the learned potential PET-MAD (95 atoms): 715 s on 16 vCPUs (Intel Xeon).", "a search for a step's saddles with the learned potential PET-MAD (95 atoms): 2,065 s on 16 vCPUs (Intel Xeon).", "rev-vdW-DF2 search for a saddle and its ends in our DFT code, with the learned potential PET-MAD choosing the steps, 2 runs (95 atoms): 3,464 to 5,927 s each on 16 vCPUs (Intel Xeon).", "rev-vdW-DF2 relaxation of a slab in our DFT code (80 atoms): 41 s on 16 vCPUs (AMD EPYC).", "rev-vdW-DF2 single point on a slab in our DFT code, with a search for lower electronic states, 3 runs (80 to 95 atoms): 50 to 1,356 s each on 16 vCPUs (AMD EPYC, Intel Xeon).", "r²SCAN+rVV10 single point on a slab in our DFT code, with a search for lower electronic states, 2 runs (80 to 95 atoms): 185 to 252 s each on 16 vCPUs (AMD EPYC).", "optB88-vdW single point on a slab in our DFT code, with a search for lower electronic states, 2 runs (80 to 95 atoms): 68 to 115 s each on 16 vCPUs (AMD EPYC).", "RPBE single point on a slab in our DFT code, with a search for lower electronic states, 2 runs (80 to 95 atoms): 60 to 89 s each on 16 vCPUs (AMD EPYC).", "searches for saddles and their ends with a learned potential, and not DFT (95 atoms): 18 s on one shared H100.", "rev-vdW-DF2 force constants of an adsorbate by finite differences in our DFT code, 3 runs (95 atoms): 1,006 to 3,400 s each on 16 vCPUs (AMD EPYC, Intel Xeon)."]}